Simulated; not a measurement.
{"formula": "NbRu2Au", "space_group": "P4/mmm", "property": "band gap", "method": {"name": "HSE06, without phonons or spin–orbit coupling", "program": "dft", "known_error": "In our tests HSE06 closed several narrow gaps, of up to 0.3 eV, and an optical one of 0.75 eV. A zero can also be false where the real crystal has a lower symmetry."}, "structure": {"cell": {"a": 4.018, "c": 3.757}, "sites": [["Nb", "1a", 0, 0, 0], ["Ru", "2e", 0, 0.5, 0.5], ["Au", "1c", 0.5, 0.5, 0]], "relaxed_in": "r²SCAN", "starting_structure": "a calculated one from the Alexandria database"}, "values": {"band_gap_eV": 0.0, "band_gap_with_spin_orbit_eV": null}, "ground_state": {"method": "r²SCAN", "program": "dft", "energy_above_hull_meV_per_atom": 53, "band_gap_eV": 0.0, "band_gap_with_spin_orbit_eV": 0.0, "magnetic_order": "none"}, "notes_on_the_results": {"notes": ["HSE06 with spin–orbit coupling wasn't run, since so plain a metal would have no gap with it either."]}, "run_times": {"this_property": ["HSE06 single point with band energies (4 atoms, 250 k-points, bands at 4 k-points): 10 s on 16 vCPUs (AMD EPYC)."]}}